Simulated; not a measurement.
{"formula": "Cs2CdSn3Se8", "space_group": "P2_12_12_1", "property": "relaxed structure and ground state", "method": {"name": "optB86b-vdW", "program": "VASP 6.6.1", "in_general": "The crystal is relaxed with density functional theory in VASP, a plane-wave PAW code, using optB86b-vdW, a nonlocal van der Waals functional, with spin. DFT starts from a learned potential's guess (PET-MAD or PET-OMat) where that lies near the starting structure, and from the starting structure too where the guess goes far. A few collinear magnetic orders are tried wherever a moment survives, and the relaxation keeps the starting symmetry unless such an order lowers it. All this is at 0 K, for perfectly ordered crystals, without zero-point energy, spin–orbit coupling or a Hubbard U. VASP gives the energies, forces and stresses, and our own optimiser moves the atoms and the cell, with the stress corrected for the finite cutoff."}, "values": {"volume_Å3_per_atom": 33.26, "density_g_per_cm3": 4.87, "formation_energy_eV_per_atom": -0.659, "band_gap_eV": 0.97, "least_direct_gap_eV": 0.97, "magnetic_order": "none"}, "structure": {"cell": {"a": 7.963, "b": 12.61, "c": 18.549}, "sites": [["Cs", "4a", 0.2418, 0.1834, 0.1571], ["Cs", "4a", 0.2496, 0.8819, 0.049], ["Cd", "4a", 0.0163, 0.9971, 0.3455], ["Sn", "4a", 0.0063, 0.4798, 0.6532], ["Sn", "4a", 0.2329, 0.4224, 0.9837], ["Sn", "4a", 0.2411, 0.4398, 0.3235], ["Se", "4a", 0.0113, 0.1205, 0.9505], ["Se", "4a", 0.0192, 0.112, 0.7381], ["Se", "4a", 0.0282, 0.8716, 0.2293], ["Se", "4a", 0.0385, 0.8655, 0.4583], ["Se", "4a", 0.2353, 0.6345, 0.16], ["Se", "4a", 0.2349, 0.6249, 0.9567], ["Se", "4a", 0.2432, 0.8565, 0.8509], ["Se", "4a", 0.2454, 0.6425, 0.3512]], "relaxed_in": "optB86b-vdW", "starting_structure": "a measured one from the Crystallography Open Database", "before_relaxation": {"space_group": "P2_12_12_1", "cell": {"a": 7.934, "b": 12.734, "c": 18.539}, "sites": [["Cs", "4a", 0.2448, 0.1832, 0.1571], ["Cs", "4a", 0.2498, 0.8736, 0.0512], ["Cd", "4a", 0.0209, 0.9972, 0.3468], ["Sn", "4a", 0.01, 0.4796, 0.6529], ["Sn", "4a", 0.2336, 0.427, 0.9847], ["Sn", "4a", 0.2373, 0.4468, 0.3217], ["Se", "4a", 0.0069, 0.115, 0.9499], ["Se", "4a", 0.0128, 0.1049, 0.7381], ["Se", "4a", 0.0255, 0.8781, 0.2302], ["Se", "4a", 0.0344, 0.8698, 0.4599], ["Se", "4a", 0.2333, 0.6292, 0.1587], ["Se", "4a", 0.2357, 0.6217, 0.9516], ["Se", "4a", 0.2375, 0.8613, 0.8516], ["Se", "4a", 0.241, 0.6423, 0.3559]]}}, "measured": ["Measured at an unlisted temperature: a = 7.934 Å, b = 12.734 Å and c = 18.539 Å (Morris et al., Chemistry of Materials, 2013; COD 4001813). The relaxed volume is 0.6% smaller. In the measured cell, the relaxed fractional coordinates put every atom within 0.12 Å of its measured place."], "notes_on_the_results": {"notes": ["Relaxed Cs₂CdSn₃Se₈: space group P2_12_12_1, 56 atoms in the primitive cell, 33.26 Å³ per atom, 4.87 g/cm³", "Neighbours: Cs1 has 11 Se at 3.63 to 4.49 Å, 1 Cs at 4.30 Å, 4 Sn at 4.41 to 4.70 Å and 2 Cd at 4.46 and 4.58 Å [1 more Se at 5.13 Å]. Cs2 has 9 Se at 3.67 to 4.10 Å. Cd has 4 Se (1 at 2.65, 1 at 2.66 and 2 at 2.68 Å) [CdSe₄ tetrahedron, angles 95 to 119°]. Sn1, Sn2 and Sn3 have 4 Se at 2.51 to 2.62 Å [SnSe₄ tetrahedron, angles 97 to 118°]. Se1 and Se6 have 2 Sn at 2.59 to 2.62 Å (83 to 99° apart) and 3 Cs at 3.67 to 4.32 Å. Se2 has 2 Sn at 2.58 and 2.62 Å (96° apart) and 3 Cs (1 at 3.91, 1 at 3.96 and 1 at 4.45 Å). Se3 has 1 Sn at 2.51 Å, 1 Cd at 2.68 Å (Sn–Se–Cd 95°) and 3 Cs (1 at 3.78, 1 at 3.83 and 1 at 4.49 Å). Se4 has 1 Sn at 2.52 Å, 1 Cd at 2.68 Å (Sn–Se–Cd 96°) and 3 Cs (1 at 3.85, 1 at 3.98 and 1 at 4.13 Å). Se5 has 1 Sn at 2.52 Å, 1 Cd at 2.65 Å (Sn–Se–Cd 104°) and 1 Cs at 3.74 Å. Se7 has 1 Sn at 2.52 Å, 1 Cd at 2.66 Å (Sn–Se–Cd 98°) and 2 Cs at 3.63 and 3.69 Å. Se8 has 2 Sn at 2.60 and 2.61 Å (83° apart) and 2 Cs at 3.92 and 4.12 Å. The shortest Sn–Sn distance is 3.45 Å and Cd–Sn 3.81 Å.", "Formation energy: −0.659 eV per atom, from bcc Cs (space group Im-3m), hcp Cd (space group P6_3/mmc), white Sn (space group I4_1/amd; optB86b-vdW puts this form 23 meV per atom lower than grey Sn) and trigonal Se (space group P3_121).", "Magnetism: no moments survive from a start with parallel spins.", "Band gap (optB86b-vdW): 0.97 eV, direct, at Γ."]}, "run_times": {"this_calculation": ["The learned potential PET-MAD, first guess at the structure, which DFT may not use (56 atoms): 19 s on 4 vCPUs (AMD EPYC).", "VASP, optB86b-vdW single point, 3 runs (56 atoms): from 14 min (12 k-points) to 41 min (16 k-points) on 32 vCPUs, summing to 82 min.", "The learned potential PET-OMat, finite-difference Hessian to precondition DFT's relaxation, 2 runs (56 atoms): 24 to 26 s each on 4 vCPUs (AMD EPYC).", "VASP, optB86b-vdW relaxation, 2 runs (56 atoms): 47 min (6 k-points, 4 steps) and 68 min (4 k-points, 7 steps) on 32 vCPUs (AMD EPYC).", "VASP, optB86b-vdW single point with band energies (56 atoms, 12 k-points, bands at 53 k-points): 95 min on 32 vCPUs (AMD EPYC).", "Together these used 156 vCPU-hours."]}}